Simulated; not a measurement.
{"material": "amorphous Sb₃₆Ge₃₄Te₃₀", "family": "selector and phase-change alloys", "design": {"base": "Ge", "second": "Sb", "second_percent": 36, "third": "Te", "third_percent": 30, "fourth": null, "fourth_percent": 0}, "nominal_atomic_percent": {"Ge": 34.0, "Sb": 36.0, "Te": 30.0}, "method": "One cell of this glass, which learned potentials quenched from the melt and DFT then relaxed. One cell's values scatter about the glass's. The melts were cooled under a load, which was chosen to bring six trial glasses near their measured densities. So fast a quench leaves more disorder than a real glass has, and the composition may really crystallise or unmix. VASP then calculated the cells in r²SCAN+rVV10 at one k-point, without spin. A cell counts as relaxed if no force is over 0.15 eV/Å. A learned potential proposes how the ions follow a strain or a field, and directions in which it slides are pinned. That can leave one cell's modulus a fifth too high. The moduli are Voigt's averages, an upper bound. Neighbours are counted within 0.4 Å of the sum of their covalent radii but not across four-membered rings, and their means are over the atoms. The mean bond length averages each kind of bond's median. The formation energy is from the elements' crystals and molecules, whose runs had their own cutoff and k-meshes, with no correction. The electrons' responses are plain r²SCAN's. The spectrum is of independent electrons on a finer mesh, with the empty bands raised by HSE06's shift. Tauc's line is fitted where α is 100,000 to 400,000 per cm. The index is at 1550 nm, from that spectrum alone. The index leaves out the defects' absorption, below the Tauc gap or under 0.25 eV in r²SCAN. A nearly gapless cell's index can be a fifth from the others'.", "check_against_measurements": {"summary": "Against measurements on chalcogenide films and glasses, this method's mean error, and its root-mean-square error in a change, were: density 3% low and 4% (32 cases, and 1 with no value); Young's modulus 14% low and 20% (32 cases); index 7% high and 11% (18 cases); dielectric constant κ 4% high and 24% (8 cases, and 2 with no value); Tauc gap 22% low and 29% (27 cases). Over amorphous materials of all sorts, they were 1% high and 2% for 50 bond lengths, and 1% high and 13% for 53 coordination numbers. Between like materials the Tauc gap did no better than predicting no change. There were too few cases to judge dielectric constant κ. No formation energy or thermal conductivity was compared.", "properties": {"density": {"bar": "met", "least_change_taken_as_resolved": "10%"}, "Young's modulus": {"bar": "missed, with an error in a change of 20%, against a bar of 13% and 44% for predicting no change", "least_change_taken_as_resolved": "22%"}, "refractive index": {"bar": "missed, with an error in a change of 11%, against a bar of 3.5% and 22% for predicting no change", "least_change_taken_as_resolved": "13%"}, "mean bond length": {"bar": "missed, with an error in a change of 2.7% among films, against a bar of 2% and 22% for predicting no change", "least_change_taken_as_resolved": "4%"}, "mean coordination number": {"bar": "missed, with an error in a change of 13% (15% among films), against a bar of 10% and 69% for predicting no change", "least_change_taken_as_resolved": "17%"}}, "failed": {"Tauc gap, between like materials": "an error in a change of 29%, against a bar of 9% and 24% for predicting no change"}}, "atoms_in_the_cell": {"Ge": 34, "Sb": 36, "Te": 30}, "density_g_per_cm3": 5.916, "youngs_modulus_gpa": 41.364, "mean_coordination": 3.16, "mean_bond_length_angstrom": 2.754, "formation_energy_ev_per_atom": 0.093, "bulk_modulus_gpa": 28.322, "shear_modulus_gpa": 16.459, "failures": [], "structure_from_the_learned_potential": {"cubic_cell_side_angstrom": 14.465, "positions_angstrom": {"Ge": [[8.388, 5.141, 0.356], [4.363, 6.373, 12.358], [11.91, 8.713, 5.248], [0.364, 3.426, 6.222], [3.254, 12.551, 1.47], [7.951, 9.164, 14.438], [10.759, 4.629, 14.047], [0.06, 2.494, 3.974], [2.597, 11.351, 6.133], [12.474, 1.579, 12.609], [13.933, 6.578, 3.09], [0.993, 8.811, 11.218], [13.073, 10.164, 0.11], [14.242, 9.484, 5.459], [8.465, 1.071, 10.947], [10.933, 7.038, 13.536], [12.673, 11.493, 2.133], [14.027, 4.24, 2.319], [8.368, 13.405, 12.337], [8.983, 11.171, 6.877], [6.104, 2.186, 5.8], [10.701, 12.794, 13.101], [1.881, 6.616, 11.965], [13.89, 8.298, 9.251], [9.444, 7.158, 9.257], [5.967, 10.839, 3.019], [7.668, 4.268, 11.111], [6.945, 13.101, 14.411], [7.762, 12.849, 8.437], [0.215, 11.125, 3.57], [9.258, 1.364, 6.959], [2.17, 10.396, 2.205], [5.323, 9.6, 7.036], [12.994, 1.267, 0.551]], "Sb": [[0.501, 10.663, 7.704], [11.638, 3.297, 1.69], [4.977, 13.948, 11.662], [6.2, 0.702, 1.525], [1.016, 14.121, 1.115], [13.621, 5.79, 6.764], [12.57, 0.719, 4.271], [1.473, 0.616, 12.783], [3.626, 1.271, 6.096], [4.952, 13.358, 3.415], [8.774, 0.975, 2.824], [13.786, 13.604, 6.454], [2.312, 1.665, 2.756], [8.493, 6.671, 4.614], [10.416, 3.128, 11.838], [2.341, 13.435, 10.484], [10.634, 10.165, 3.385], [5.653, 3.725, 3.648], [1.182, 7.202, 5.176], [5.373, 5.677, 0.353], [1.63, 3.699, 0.704], [6.85, 8.259, 9.024], [1.487, 13.255, 4.615], [5.602, 8.642, 11.653], [7.513, 3.233, 7.944], [5.41, 5.943, 8.105], [3.028, 7.646, 7.972], [7.624, 0.049, 5.275], [10.513, 9.054, 7.524], [1.999, 8.378, 0.352], [11.757, 6.162, 4.553], [13.623, 7.606, 0.596], [14.294, 5.237, 12.978], [12.463, 6.69, 11.156], [14.459, 2.771, 11.324], [14.318, 1.523, 8.07]], "Te": [[10.143, 14.164, 8.754], [2.869, 5.934, 1.941], [5.522, 8.441, 1.082], [10.942, 10.18, 13.097], [4.731, 12.224, 7.397], [8.451, 3.873, 3.145], [3.266, 9.702, 10.158], [3.562, 9.591, 4.319], [2.912, 4.009, 6.136], [8.291, 11.491, 1.528], [7.375, 2.606, 13.25], [4.69, 11.78, 13.825], [12.119, 10.437, 9.295], [11.297, 13.701, 1.105], [2.597, 1.381, 8.952], [10.602, 12.338, 5.202], [11.373, 2.603, 5.997], [0.784, 10.761, 13.097], [12.061, 4.305, 9.741], [9.387, 7.52, 1.606], [1.545, 5.732, 9.499], [7.361, 9.826, 5.212], [6.217, 0.909, 9.385], [5.669, 6.349, 4.767], [12.621, 13.676, 11.553], [7.862, 11.394, 10.752], [9.356, 5.445, 7.138], [4.023, 1.692, 13.144], [8.24, 6.705, 12.352], [4.933, 4.519, 10.621]]}}, "structure_relaxed_by_dft": {"cubic_cell_side_angstrom": 14.419, "positions_angstrom": {"Ge": [[8.298, 5.053, 0.172], [4.264, 6.385, 12.252], [11.922, 8.688, 5.204], [0.322, 3.353, 6.366], [3.36, 12.435, 1.569], [7.985, 9.152, 14.262], [10.712, 4.689, 13.945], [0.153, 2.508, 4.032], [2.655, 11.145, 6.209], [12.489, 1.671, 12.474], [13.995, 6.458, 3.146], [1.075, 9.114, 11.377], [12.928, 10.191, 0.174], [14.289, 9.302, 5.409], [8.325, 1.082, 10.579], [11.261, 7.099, 13.619], [12.612, 11.507, 2.193], [13.964, 4.141, 2.284], [8.28, 13.436, 12.14], [9.092, 11.001, 6.922], [6.07, 2.165, 5.444], [10.693, 12.792, 12.881], [1.827, 6.81, 11.987], [13.943, 8.474, 9.488], [9.411, 7.236, 9.508], [6.022, 10.654, 2.929], [7.545, 3.937, 10.995], [6.915, 13.083, 14.293], [7.707, 12.647, 8.41], [0.224, 11.05, 3.636], [9.121, 1.41, 6.817], [2.177, 10.334, 2.285], [5.352, 9.34, 6.954], [13.056, 1.189, 0.455]], "Sb": [[0.465, 10.454, 7.731], [11.615, 3.195, 1.552], [4.74, 13.69, 11.494], [6.11, 0.641, 1.565], [1.28, 14.184, 1.521], [13.557, 5.778, 6.79], [12.588, 0.673, 4.179], [1.547, 1.018, 13.255], [3.583, 1.148, 5.646], [5.082, 13.148, 3.532], [8.812, 1.006, 2.651], [13.591, 13.494, 6.404], [2.566, 1.934, 2.983], [8.446, 6.67, 4.593], [10.377, 3.229, 11.72], [1.837, 13.411, 11.086], [10.559, 10.139, 3.35], [5.657, 3.751, 3.309], [1.385, 7.024, 5.312], [5.22, 5.575, 0.275], [1.558, 3.876, 0.488], [6.667, 8.145, 9.031], [1.504, 13.116, 4.756], [5.484, 8.721, 11.598], [7.284, 3.243, 7.746], [5.224, 5.798, 8.143], [3.034, 7.74, 7.792], [7.65, 0.018, 5.069], [10.702, 8.974, 7.593], [2.037, 8.385, 0.408], [11.73, 6.122, 4.521], [13.544, 7.682, 0.769], [14.269, 5.294, 13.029], [12.068, 7.021, 10.908], [0.071, 3.028, 11.233], [13.989, 1.398, 8.141]], "Te": [[10.017, 14.2, 8.679], [2.813, 6.052, 1.99], [5.627, 8.295, 1.117], [10.88, 10.119, 12.963], [4.936, 11.951, 7.341], [8.485, 3.892, 2.93], [3.234, 10.193, 10.325], [3.6, 9.433, 4.338], [2.901, 3.786, 6.508], [8.281, 11.478, 1.459], [7.663, 2.539, 13.422], [4.669, 11.704, 13.773], [12.127, 10.684, 9.277], [11.266, 13.642, 0.984], [2.225, 0.721, 8.88], [10.503, 12.374, 5.173], [11.222, 2.596, 5.775], [0.646, 10.973, 13.301], [12.166, 4.445, 9.748], [9.516, 7.585, 1.533], [1.356, 6.121, 9.455], [7.535, 9.568, 5.203], [6.032, 0.819, 9.091], [5.627, 6.227, 4.746], [12.632, 13.739, 11.342], [8.059, 11.223, 10.701], [9.335, 5.508, 7.301], [4.303, 1.578, 13.106], [8.041, 6.493, 12.049], [4.664, 4.344, 10.619]]}}, "run_times": ["melt and quench on a learned NEP in LAMMPS, and an anneal on PET-MAD-S 1.6, 6 runs (100 atoms): 1,065 to 1,153 s each on 4 vCPUs (AMD EPYC).", "r²SCAN+rVV10 relaxation in VASP, 6 runs (100 atoms): 576 to 2,291 s each on 16 vCPUs (AMD EPYC).", "r²SCAN response to a field in VASP, with no result, 3 runs: 60 to 96 s each on 16 vCPUs (AMD EPYC, Intel Xeon).", "r²SCAN+rVV10 elastic constants in VASP, 6 runs (100 atoms): 758 to 3,307 s each on 16 vCPUs (AMD EPYC, Intel Xeon).", "HSE06 levels in VASP, 4 runs (100 atoms): 146 to 217 s each on 16 vCPUs (AMD EPYC, Intel Xeon).", "r²SCAN optical spectrum in VASP, 4 runs (100 atoms): 316 to 713 s each on 16 vCPUs (AMD EPYC, Intel Xeon).", "r²SCAN response to a field in VASP (100 atoms): 1,866 s on 16 vCPUs (Intel Xeon).", "r²SCAN+rVV10 force constants in VASP (100 atoms): 480 s on 16 vCPUs (Intel Xeon)."]}